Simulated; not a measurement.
{"formula": "C3H11N6O3PS2", "space_group": "P-1", "property": "orbital make-up of the electronic states", "method": {"name": "r²SCAN+rVV10, with Löwdin's projections of the states", "program": "our DFT code", "known_error": "In our tests on 61 crystals, our DFT code and VASP agreed within 0.05 eV on a centre and 1 point on a share nine times in ten, but another choice of orbitals often changes a share by 10 to 60% of itself, and typically moves a centre by 0.1 eV, or by 0.3 for an early metal's d and 0.7 for a metal's p."}, "notes": ["Our DFT code projects the states on free atoms' orbitals, made orthogonal by Löwdin's method, and our own script averages over energy, so counts and shares are approximate.", "A shell's centre is the mean energy of the middle 80% of its filled states, over all its element's atoms, and its marks are the means around their 10% and 90% points. Its count includes its share of the bonds, so a formally empty shell has one too.", "Energies are from the valence-band top, and states are counted down to −12 eV. A shell may have gaps between its marks, so its centre is a mean and needn't be a level. Weight in a distant band can pull a mark far out, and the centre too.", "The shares of the highest filled and the lowest empty state are means over any states that are degenerate with them. Those within 0.3 eV can differ, since a flatter band nearby can outweigh that state.", "The rest of the states lies in shells that aren't named, such as most elements' outer s, or in no orbital, as between the atoms.", "The remaining notes are on the crystal's structure and ground state.", "In a crystal of molecules, the gap in r²SCAN+rVV10 was typically 35 to 45% narrower than by G₀W₀ in our tests."], "caution": "Some of these results are doubtful; see the notes after them.", "structure": {"cell": {"a": 4.863, "b": 9.792, "c": 11.898, "alpha": 70.41, "beta": 86.43, "gamma": 79.7}, "sites": [["C", "2i", 0.0973, 0.2576, 0.0864], ["C", "2i", 0.1386, 0.588, 0.2251], ["C", "2i", 0.2612, 0.4887, 0.6461], ["H", "2i", 0.0589, 0.5831, 0.7662], ["H", "2i", 0.0878, 0.909, 0.9178], ["H", "2i", 0.1515, 0.1448, 0.9664], ["H", "2i", 0.3434, 0.7956, 0.7532], ["H", "2i", 0.2838, 0.7672, 0.2295], ["H", "2i", 0.3159, 0.4193, 0.072], ["H", "2i", 0.316, 0.1933, 0.2861], ["H", "2i", 0.4175, 0.9229, 0.6287], ["H", "2i", 0.3944, 0.3405, 0.9599], ["H", "2i", 0.4158, 0.3766, 0.5358], ["H", "2i", 0.477, 0.7431, 0.6401], ["P", "2i", 0.1549, 0.2145, 0.6776], ["O", "2i", -0.0219, 0.2652, 0.1825], ["O", "2i", 0.3234, 0.5548, 0.1586], ["O", "2i", 0.4055, 0.5859, 0.6037], ["N", "2i", 0.0696, 0.4961, 0.7346], ["N", "2i", 0.0348, 0.1644, 0.035], ["N", "2i", 0.1297, 0.7046, 0.2634], ["N", "2i", 0.2825, 0.372, 0.6072], ["N", "2i", 0.2896, 0.3423, 0.0357], ["N", "2i", 0.4857, 0.8172, 0.6836], ["S", "2i", 0.0551, 0.1313, 0.5609], ["S", "2i", 0.4057, 0.0811, 0.8112]], "relaxed_in": "r²SCAN+rVV10", "starting_structure": "a calculated one from the Materials Cloud three-dimensional crystals database, as copied in the data set Massive Atomic Diversity"}, "values": {"filled_shells": {"C 2p": {"electrons_per_atom": 1.6, "centre_eV": -6.89, "lower_mark_eV": -9.9, "upper_mark_eV": -5.0}, "H 1s": {"electrons_per_atom": 0.5, "centre_eV": -8.05, "lower_mark_eV": -10.4, "upper_mark_eV": -5.8}, "P 3p": {"electrons_per_atom": 1.8, "centre_eV": -6.04, "lower_mark_eV": -10.4, "upper_mark_eV": -2.0}, "O 2p": {"electrons_per_atom": 4.7, "centre_eV": -3.59, "lower_mark_eV": -7.5, "upper_mark_eV": -1.5}, "N 2p": {"electrons_per_atom": 4.0, "centre_eV": -6.13, "lower_mark_eV": -10.1, "upper_mark_eV": -1.4}, "S 3p": {"electrons_per_atom": 4.6, "centre_eV": -1.36, "lower_mark_eV": -4.7, "upper_mark_eV": -0.1}}, "shares_within_0.3_eV_of_the_valence_band_top_percent": {"S 3p": 87, "N 2p": 7, "O 2p": 3, "H 1s": 1, "the rest": 2}, "shares_within_0.3_eV_of_the_conduction_band_bottom_percent": {"C 2p": 44, "O 2p": 21, "N 2p": 11, "P 3p": 8, "S 3p": 4, "H 1s": 1, "the rest": 11}, "shares_of_the_highest_filled_state_percent": {"S 3p": 89, "N 2p": 6, "O 2p": 3, "H 1s": 1, "the rest": 1}, "shares_of_the_lowest_empty_state_percent": {"C 2p": 37, "O 2p": 20, "P 3p": 13, "N 2p": 8, "S 3p": 5, "H 1s": 1, "the rest": 16}}, "ground_state": {"method": "r²SCAN+rVV10", "program": "our DFT code", "energy_above_hull_meV_per_atom": 54, "magnetic_order": "none"}, "notes_on_the_results": {"notes": ["What a shell has below the lowest energy that is counted, as in the 2s bands of N, O and F, is left out, so its count can be short. That limit may run through a band here, so the marks and centres of H 1s, P 3p and N 2p may depend on it."]}, "run_times": {"this_property": ["Our DFT code, r²SCAN+rVV10 single point with density of states (52 atoms, 54 k-points, 360-point k-mesh for the density of states): 1.7 min on 16 vCPUs (AMD EPYC)."]}}